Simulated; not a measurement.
{"formula": "TlCuPuSe2S", "space_group": "P2_1/m", "property": "orbital make-up of the electronic states", "method": {"name": "r²SCAN+rVV10, with Löwdin's projections of the states", "program": "our DFT code", "known_error": "In our tests on 61 crystals, our DFT code and VASP agreed within 0.05 eV on a centre and 1 point on a share nine times in ten, but another choice of orbitals often changes a share by 10 to 60% of itself, and typically moves a centre by 0.1 eV, or by 0.3 for an early metal's d and 0.7 for a metal's p."}, "notes": ["Our DFT code projects the states on free atoms' orbitals, made orthogonal by Löwdin's method, and our own script averages over energy, so counts and shares are approximate.", "A shell's centre is the mean energy of the middle 80% of its filled states, over all its element's atoms, and its marks are the means around their 10% and 90% points. Its count includes its share of the bonds, so a formally empty shell has one too.", "In reality the 5f states of Pu are much changed by spin–orbit coupling and by correlation, which are left out, so their figures are only a rough guide.", "Densities of states are of both spins, and are converged to about 5%, except beside narrow peaks and in dips. Those at the Fermi level are averaged over about 0.1 eV, so beside a steep edge they take in its tail.", "The rest of the states lies in shells that aren't named, such as most elements' outer s, or in no orbital, as between the atoms. Most metals' empty p shells aren't projected on, so their neighbours' counts and shares take in part of that weight.", "The d shell of Pu is wide enough to take in part of the neighbours' states, so its weight in the filled states and at the Fermi level can be too high.", "These states are calculated without spin–orbit coupling, which would split Se 4p and Tl 6p.", "The remaining notes are on the crystal's structure and ground state.", "A partly filled 5f shell has several states in r²SCAN, and a calculation can end in one that is up to 0.1 eV per atom above the lowest, with another gap and another ranking of the magnetic orders.", "r²SCAN puts the filled 5f levels of plutonium too high and the empty ones too low, which can close a gap.", "r²SCAN+rVV10 can give a metal moments that are too large, or that the real one lacks, and can choose the wrong order."], "caution": "The crystal's structure or ground state is in some doubt; see the notes after the results.", "values": {"filled_shells": {"Tl 6s": {"electrons_per_atom": 1.9, "centre_eV": -4.64, "lower_mark_eV": -6.2, "upper_mark_eV": -1.6}, "Tl 6p": {"electrons_per_atom": 0.9, "centre_eV": null, "lower_mark_eV": null, "upper_mark_eV": -1.3}, "Cu 3d": {"electrons_per_atom": 9.7, "centre_eV": -2.39, "lower_mark_eV": -3.7, "upper_mark_eV": -1.0}, "Pu 6d": {"electrons_per_atom": 2.3, "centre_eV": null, "lower_mark_eV": null, "upper_mark_eV": -1.5}, "Pu 5f": {"electrons_per_atom": 5.1, "centre_eV": -1.54, "lower_mark_eV": -2.7, "upper_mark_eV": -0.6}, "Se 4p": {"electrons_per_atom": 4.5, "centre_eV": -2.8, "lower_mark_eV": -5.0, "upper_mark_eV": -0.8}, "S 3p": {"electrons_per_atom": 4.4, "centre_eV": -2.92, "lower_mark_eV": -4.3, "upper_mark_eV": -1.6}}, "states_at_the_fermi_level_per_eV_per_atom": 0.34, "mean_states_per_eV_per_atom_in_ranges_from_the_fermi_level": {"−1.5 to 0 eV": 0.8, "−0.3 to 0 eV": 0.18, "0 to 0.3 eV": 0.75, "0 to 1.5 eV": 0.34}, "shares_at_the_fermi_level_percent": {"Pu 5f": 68, "Se 4p": 16, "Cu 3d": 10, "Pu 6d": 3, "S 3p": 1, "Tl 6p": 1, "the rest": 1}, "states_at_the_fermi_level_per_eV_per_atom_of_its_element": {"Tl 6s": 0.01, "Tl 6p": 0.014, "Cu 3d": 0.21, "Pu 6d": 0.052, "Pu 5f": 1.39, "Se 4p": 0.17, "S 3p": 0.019}}, "structure": {"cell": {"a": 8.829, "b": 3.982, "c": 9.274, "beta": 106.74}, "sites": [["Tl", "2e", 0.2932, 0.25, 0.2643], ["Cu", "2e", 0.423, 0.25, 0.9113], ["Pu", "2e", 0.8251, 0.25, 0.343], ["Se", "2e", 0.3973, 0.25, 0.6396], ["Se", "2e", 0.7096, 0.25, 0.028], ["S", "2e", 0.9579, 0.25, 0.6467]], "relaxed_in": "r²SCAN+rVV10", "starting_structure": "a calculated one from the Open Quantum Materials Database"}, "ground_state": {"method": "r²SCAN+rVV10", "program": "our DFT code", "energy_above_hull_meV_per_atom": 40, "magnetic_order": "antiferromagnetic"}, "notes_on_the_results": {"notes": ["Part of Tl 6p lies far down, among the s bands, which pull its lower mark down to −12.8 eV, and can pull its centre too, which comes out at −4.63 eV, so neither is given as a value.", "Part of Pu 6d lies far down, among the s bands, which pull its lower mark down to −12.9 eV, and can pull its centre too, which comes out at −4.85 eV, so neither is given as a value.", "Energies are from the Fermi level, and states are counted down to −12 eV, or −17 for Tl 6s, Tl 6p, Pu 6d, Se 4p and S 3p. A shell may have gaps between its marks, so its centre is a mean and needn't be a level. Weight in a distant band can pull a mark far out, and the centre too.", "Within 1.5 eV of the Fermi level the density of states, per eV and atom and averaged over about 0.1 eV, is highest (1.59) at the lower end of that range. Unaveraged, it is under 0.002, as in a gap or a very light band, from about +1.20 to +1.45 eV.", "The remaining notes are on the crystal's structure and ground state.", "The crystal's relaxation moved far from the starting structure.", "The ground state's moments on plutonium are the spins alone, without the orbital moments that spin–orbit coupling brings. The real moments on plutonium, and their order, may be quite different, or they may vanish.", "Spin–orbit coupling takes the ground state's density of states at the Fermi level from 0.34 to 0.44 per eV per atom."]}, "run_times": {"this_property": ["Our DFT code, r²SCAN+rVV10 single point with density of states (24 atoms, 108 k-points, 510-point k-mesh for the density of states, spin-polarised): 34 min on 16 vCPUs (Intel Xeon)."]}}